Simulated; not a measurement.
{"formula": "KFePuS3", "space_group": "P2_1/m", "property": "relaxed structure and formation energy", "method": {"name": "r²SCAN+rVV10", "program": "dft", "known_error": "On compounds of Pa to Cm in our tests, with or without rVV10, it missed over 50 measured formation enthalpies by 0.07 to 0.08 eV per atom and 147 volumes by 2.2% on average."}, "notes": ["The values with spin–orbit coupling rest on a further run, with no atom moved and the spins started along c. All the others leave it out. With Pa to Cm we haven't tested the coupling's effect on the formation energy against measurement, and it can differ much between functionals and between programs.", "The hull is built from a list of measured and predicted phases of these elements, in the same method. Most of those were relaxed by a learned potential and then loosely by DFT, which in a few left the potential's cell as it was.", "In our tests the cohesive energies of 22 transition metals missed by 0.4 eV per atom on average, and a compound carries its elements' errors in proportion.", "In our tests the cohesive energies of Th to Cm missed by up to 1 eV per atom.", "The density takes Pu's mass number as 244.", "A label such as S1 counts that element's sites, in the structure's order.", "Our list of phases has no other structure of this formula, so none was compared.", "A partly filled 5f shell has several states in r²SCAN, and a calculation can end in one that is up to 0.1 eV per atom above the lowest, with another gap and another ranking of the magnetic orders.", "The moments on plutonium are the spins alone, without the orbital moment, which opposes the spin and is usually as large or larger. The real moments on plutonium, and their order, may be quite different, or they may vanish. With five 5f electrons plutonium's real moment is about 1 μB at most, and with six it is zero, so a larger spin here doesn't mean a larger real moment.", "Plutonium has no stable isotope, so this crystal is radioactive.", "r²SCAN+rVV10 can choose the wrong magnetic order, or give one to a crystal that really has none."], "caution": "Some of these results are doubtful; see the notes after them.", "values": {"formation_energy_eV_per_atom": -1.468, "energy_above_hull_meV_per_atom": 42, "cohesive_energy_eV_per_atom": 4.6, "band_gap_eV": 0.06, "gap_is_direct": false, "least_direct_gap_eV": 0.33, "density_g_per_cm3": 4.74, "volume_Å3_per_atom": 25.42, "magnetic_order": "antiferromagnetic", "kind_of_order_is_decided_in_this_method": false, "net_moment_μB_per_formula_unit": 0.0, "formation_energy_with_spin_orbit_eV_per_atom": -1.462, "band_gap_with_spin_orbit_eV": 0.0, "dimensions_of_bonding": 3, "is_polar": false, "nearest_neighbours_Å": {"Fe–S": 2.28, "Pu–S": 2.74, "K–S": 3.18}, "neighbours": {"K": "7 S at 3.18 to 3.33 Å", "Fe": "4 S (1 at 2.28, 1 at 2.32 and 2 at 2.43 Å) and 2 Fe at 2.64 Å [FeS₄ tetrahedron]", "Pu": "6 S at 2.74 to 2.82 Å [PuS₆ octahedron, angles 85 to 97°]", "S1": "1 Fe at 2.28 Å, 2 Pu at 2.78 Å and 3 K (1 at 3.28 and 2 at 3.29 Å)", "S2": "3 Pu (2 at 2.74 and 1 at 2.77 Å) and 2 K at 3.18 Å", "S3": "3 Fe (1 at 2.32 and 2 at 2.43 Å), 1 Pu at 2.82 Å and 2 K at 3.33 Å"}, "shortest_distances_of_other_pairs_Å": {"Fe–Pu": 3.43, "K–Fe": 3.73, "K–K": 3.96, "Pu–Pu": 3.96}, "lowest_mixture_of_other_formulas": [{"formula": "K2Fe3S4", "space_group": "P2/c", "share_of_atoms": 0.5, "formation_energy_eV_per_atom": -0.945, "structure_is_by_analogy": true}, {"formula": "Pu2S3", "space_group": "Pnma", "share_of_atoms": 0.278, "formation_energy_eV_per_atom": -2.157, "structure_is_by_analogy": true}, {"formula": "KPuS2", "space_group": "R-3m", "share_of_atoms": 0.222, "formation_energy_eV_per_atom": -1.972, "structure_is_by_analogy": true}], "energy_above_that_mixture_meV_per_atom": 42}, "structure": {"cell": {"a": 8.825, "b": 3.96, "c": 9.051, "beta": 105.32}, "sites": [["K", "2e", 0.1919, 0.25, 0.2222], ["Fe", "2e", 0.0715, 0.25, 0.5872], ["Pu", "2e", 0.6649, 0.25, 0.1606], ["S", "2e", 0.1164, 0.25, 0.847], ["S", "2e", 0.5518, 0.25, 0.8448], ["S", "2e", 0.8015, 0.25, 0.4798]], "relaxed_in": "r²SCAN+rVV10", "before_relaxation": {"source": "a calculated one from the Alexandria database", "space_group": "P2_1/m", "cell": {"a": 8.816, "b": 3.964, "c": 9.169, "beta": 107.56}, "sites": [["K", "2e", 0.1991, 0.25, 0.2301], ["Fe", "2e", 0.0791, 0.25, 0.5903], ["Pu", "2e", 0.6727, 0.25, 0.1598], ["S", "2e", 0.1189, 0.25, 0.8494], ["S", "2e", 0.5418, 0.25, 0.8488], ["S", "2e", 0.8022, 0.25, 0.4726]]}}, "notes_on_the_results": {"notes": ["DFT reaches this structure both by itself and after a learned potential has taken the relaxation's first steps. No distortion of lower symmetry was looked for, except any that an order of spins or orbitals brings, so the crystal may be unstable against one.", "Through its 4 S, Fe shares edges with 2 Fe and 2 Pu, and corners with 2 Fe (Fe–S–Fe 109°) and 1 Pu. Through its 6 S, Pu shares edges with 2 Fe and 4 Pu, and a corner with 1 Fe. That count leaves out K.", "The formation energy is relative to bcc K, ferromagnetic bcc Fe, distorted δ-Pu (not its usual form, antiferromagnetic in r²SCAN+rVV10, unlike the real metal) and orthorhombic S₈.", "The magnetic order is undecided, since the lowest states are too close to rank with confidence.", "Its gap is called direct or indirect in the zone of the magnetic cell, which is twice as large as the crystal's primitive cell and folds its bands. r²SCAN puts the filled 5f levels of plutonium too high and the empty ones too low, so the real gap may be much wider than r²SCAN's.", "With spin–orbit coupling any gap is at most 0.04 eV."]}, "run_times": {"relaxation_and_ground_state": ["The learned potential PET-OMat, first guess at the structure, which DFT may not use (12 atoms): 9 s on 4 vCPUs (Intel Xeon).", "r²SCAN+rVV10 single point, 2 runs (12 atoms, 36 k-points, spin-polarised): 1.9 to 3.0 min each on 4 vCPUs (Intel Xeon).", "r²SCAN+rVV10 single point, 34 runs (spin-polarised): from 46 s (12 atoms, 168 k-points, light settings) to 10 min (24 atoms, 75 k-points, light settings) on 16 vCPUs, summing to 1.7 h.", "r²SCAN+rVV10 relaxation, 7 runs (spin-polarised): from 2.2 min (12 atoms, 48 k-points, 5 steps) to 29 min (24 atoms, 60 k-points, 7 steps) on 16 vCPUs, summing to 68 min.", "r²SCAN+rVV10 single point with band energies, 3 runs (24 atoms, spin-polarised): from 63 s (56 k-points, bands at 14 k-points) to 8.1 min (144 k-points, bands at 119 k-points) on 16 vCPUs, summing to 15 min.", "r²SCAN+rVV10+SOC single point with band energies (24 atoms, 56 k-points, bands at 14 k-points): 26 min on 16 vCPUs (Intel Xeon).", "Together these used 57 vCPU-hours."]}}